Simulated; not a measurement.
{"formula": "CsNaSiF6", "space_group": "P312", "property": "spin–orbit splittings at the band edges", "method": {"name": "r²SCAN with spin–orbit coupling", "program": "dft", "known_error": "In our tests on 11 semiconductors with no atom heavier than tellurium, r²SCAN's split-off energies were typically 5% under the measured ones (in Carrier and Wei, arXiv:cond-mat/0403409), while its gaps are usually too narrow, and its spin splittings have had only one test against measurement (Sakano et al., arXiv:1205.3005)."}, "notes": ["The bands, and so the gap, were made self-consistent with spin–orbit coupling, with no atom moved.", "The remaining notes are on the crystal's structure and ground state.", "The gap of a halide in r²SCAN is typically 25 to 35% too narrow, by our tests."], "structure": {"cell": {"a": 5.515, "c": 6.138}, "sites": [["Cs", "1a", 0, 0, 0], ["Na", "1d", "1/3", "2/3", 0.5], ["Si", "1f", "2/3", "1/3", 0.5], ["F", "6l", 0.4194, 0.0772, 0.6595]], "relaxed_in": "r²SCAN", "starting_structure": "a calculated one from the Alexandria database"}, "values": {"r²SCAN_gap_without_the_coupling_eV": 7.49, "r²SCAN_gap_with_the_coupling_eV": 7.48, "valence_top_at": "Γ", "conduction_bottom_at": "Γ", "valence_spin_splitting_meV": 0, "valence_spin_splitting_coefficient_α_eV_Å": "under 0.05", "conduction_spin_splitting_meV": 0, "conduction_spin_splitting_coefficient_α_eV_Å": "under 0.05"}, "ground_state": {"method": "r²SCAN", "program": "dft", "energy_above_hull_meV_per_atom": 29, "magnetic_order": "none"}, "notes_on_the_results": {"notes": ["Without the coupling, the valence edge at Γ has three levels within 55 meV. With it, the second pair of levels there lies 44 meV lower than the first, and the third 77 meV lower. The closest fit to one threefold level has a split-off energy of 40 meV. That doesn't count as a value, since unrelated levels can fit so small an energy by chance.", "Without the coupling, the conduction edge isn't a threefold level that lies clear of the other bands, so it gets no split-off energy.", "Spins at the valence edge: the band's two branches lie within 1 meV of each other. Near Γ they have no splitting that is linear in k, or one with a coefficient under 0.05 eV Å. The fit gives about 0.012, which is too small to be resolved here.", "Spins at the conduction edge: the band's two branches lie within 1 meV of each other. Near Γ they have no splitting that is linear in k, or one with a coefficient under 0.05 eV Å."]}, "run_times": {"this_property": ["r²SCAN+SOC single point with band energies (9 atoms, 4×4×4 k-mesh, with a search for the band edges over many further k-points): 10 s on 16 vCPUs (Intel Xeon)."]}}